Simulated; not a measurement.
{"formula": "Mg2Si2AsP3", "space_group": "C2", "property": "doping limits", "method": {"name": "r²SCAN supercells of the charged native defects, at one k-point, corrected for their size, and set against HSE06's band edges", "program": "VASP 6.6.1, with our DFT code for the band edges and the permittivity, and pydefect 0.10.1 for the correction", "known_error": "Where two crystals' limits differed by 0.75 eV or more, the one with the lower value had reached the higher measured carrier density in 26 of 26 p-type pairs, mostly against three oxides, and 36 of 47 n-type ones, and in wide gaps the limits can be too hopeful by 0.7 eV or more."}, "notes": ["The limits are from vacancies of Mg, Si, As and P; interstitial Mg, Si, As and P; the antisites P on Mg, P on Si, As on Mg, As on Si, Mg on P, Mg on As, Si on Mg, Mg on Si, Si on P and Si on As. Net charges are in brackets, with any spin. With its electrons paired, each is taken at its usual charges, or, if it has none, at growing charges of both signs, up to one that is too great for it, and beyond 4 only as far as its ions' full charges lead. Unpaired electrons are tried where one of those states has a level for them. A listed state needn't be the defect's stable one anywhere in the gap, and at a high charge may include carriers that the host traps beside it. The supercell has 48 atoms, and its images lie 10.5 Å apart. There, at one mean-value k-point, away from Γ, VASP relaxed 139 defect structures with PBEsol, and then, with r²SCAN, each defect's best at each charge that it held. A relaxation stops, often at its first step in the second functional, once it is predicted to gain under 4 meV more in the first or 8 meV in the second, and that gain is counted. One that runs out of steps may have up to 50 meV left. The size correction (after Kumagai and Oba) uses a static permittivity of 10.2 to 10.6 by axis.", "A limit is the Fermi level at which the first of these native defects costs nothing, and says nothing of whether a dopant dissolves or is shallow.", "The remaining notes are on the crystal's structure and ground state.", "The gap in r²SCAN is typically 20 to 30% too narrow, by our tests."], "values": {"host_band_gap_eV": 1.93, "p_type_limit_above_valence_band_eV": 0.3, "n_type_limit_below_conduction_band_eV": -0.25, "growth_for_these_limits": "the best for each doping"}, "structure": {"cell": {"a": 11.771, "b": 5.752, "c": 5.788, "beta": 118.86}, "sites": [["Mg", "4c", 0.129, 0, 0.8723], ["Si", "4c", 0.127, 0.512, 0.3821], ["As", "2a", 0, 0.2937, 0], ["P", "2b", 0, 0.7171, 0.5], ["P", "4c", 0.2502, 0.2594, 0.7063]], "relaxed_in": "r²SCAN", "starting_structure": "a calculated one from the Open Quantum Materials Database"}, "ground_state": {"method": "r²SCAN", "program": "our DFT code", "energy_above_hull_meV_per_atom": 3, "magnetic_order": "none"}, "notes_on_the_results": {"notes": ["Aligned by the mean electrostatic potential, HSE06's valence-band top lies 0.29 eV below r²SCAN's, and its conduction-band bottom 0.07 eV above r²SCAN's, whose gap is 1.58 eV with the supercell's settings. The chemical potentials are bounded by the crystal's competing phases, calculated in our DFT code with r²SCAN at 0 K. Any lower form of its own formula is ignored. These energies put the crystal 3 meV per atom above its competing phases of other formulas, which is within the functional's error, so it is taken as level with them, which narrows the chemical potentials' range or fixes them.", "p-type limit: 0.30 eV, counted from the valence-band top into the gap. With the Fermi level there, Si on Mg (2+) costs nothing. This is with chemical potentials, counted from the elements at 0 K, of −1.28 eV for Mg, −0.28 eV for Si, −0.06 eV for As and −0.27 eV for P, in equilibrium with solid MgSiAs₂ from the Materials Project, solid MgSiP₂ from the Materials Project, solid Mg₃As₂ from the Materials Project and solid MgAs₄ from the Materials Project.", "In that growth, with the Fermi level at the valence-band top, the formation energies, in the order in which the donors would pin it, are −0.60 eV for Si on Mg (2+), 0.06 eV for P on Si (+), 0.20 eV for interstitial Mg (2+), 0.42 eV for As on Mg (3+), 0.35 eV for As on Mg (2+, spin 1/2), 0.19 eV for As on Si (+), 0.82 eV for P on Mg (3+), 1.30 eV for interstitial As (3+), 1.79 eV for interstitial Si (4+), 0.91 eV for P on Mg (2+, spin 1/2), 1.47 eV for the P vacancy (3+), 1.56 eV for interstitial P (3+), 1.59 eV for the As vacancy (3+), 1.69 eV for interstitial Si (3+, spin 1/2), 0.62 eV for Si on Mg (+, spin 1/2), 3.41 eV for Mg on P (5+), 0.71 eV for As on Mg (+), 2.86 eV for Mg on P (4+, spin 1/2), 2.22 eV for Mg on P (3+), 3.19 eV for Mg on As (4+, spin 1/2), 2.45 eV for Mg on As (3+), 1.64 eV for interstitial As (2+, spin 1/2), 4.10 eV for Mg on As (5+), 1.70 eV for the P vacancy (2+, spin 1/2), 1.73 eV for interstitial P (2+, spin 1/2), 1.88 eV for the As vacancy (2+, spin 1/2), 2.34 eV for Mg on P (2+, spin 1/2), 2.56 eV for Mg on As (2+, spin 1/2), 1.36 eV for P on Mg (+), 1.88 eV for interstitial As (+), 1.91 eV for interstitial P (+), 1.93 eV for the P vacancy (+), 2.00 eV for interstitial Mg (+, spin 1/2), 2.22 eV for the As vacancy (+), 2.96 eV for Mg on P (+) and 3.00 eV for Mg on As (+). Where a defect costs more at a greater charge, by these energies it never takes that charge with the Fermi level in the gap. For a lower form of Mg on As (5+) there is only a rough estimate from PBEsol, by which it would pin the Fermi level later. Si on Mg (2+) has 3 P at 2.36 Å and 1 As at 2.45 Å, where Mg had 3 P at 2.55 Å and 1 As at 2.61 Å.", "n-type limit: −0.25 eV, counted from the conduction-band bottom into the gap, and so inside the band. Only with the Fermi level there would Mg on Si (2−) cost nothing. By HSE06's edges that is too near the edge to tell whether n-type doping is hindered. This is with chemical potentials, counted from the elements at 0 K, of −1.35 eV for Mg, −0.16 eV for Si, −0.09 eV for As and −0.30 eV for P, in equilibrium with solid MgSiAs₂ from the Materials Project, solid MgSiP₂ from the Materials Project, solid SiAs (structure by analogy) and solid SiAs₂ from the Materials Project. The limit depends on how stable solid SiAs really is, for which only a predicted structure was used.", "In that growth, with the Fermi level at the conduction-band bottom, the formation energies, in the order in which the acceptors would pin it, are 0.49 eV for Mg on Si (2−), 0.55 eV for the Mg vacancy (2−), 3.34 eV for the Si vacancy (4−), 3.03 eV for the Si vacancy (3−, spin 1/2), 1.25 eV for Si on As (−), 1.28 eV for Si on P (−), 5.42 eV for the P vacancy (4−, spin 1/2), 4.17 eV for the As vacancy (3−), 4.18 eV for the P vacancy (3−), 1.50 eV for Mg on Si (−, spin 1/2), 3.11 eV for the P vacancy (2−, spin 1/2), 5.03 eV for interstitial P (3−), 1.72 eV for the Mg vacancy (−, spin 1/2), 7.02 eV for Mg on P (4−, spin 1/2), 5.53 eV for interstitial As (3−), 5.65 eV for Mg on P (3−), 1.93 eV for interstitial P (−), 4.19 eV for interstitial P (2−, spin 1/2), 6.68 eV for Mg on As (3−), 2.26 eV for interstitial As (−), 2.39 eV for the P vacancy (−), 2.46 eV for the As vacancy (−), 5.07 eV for Mg on P (2−, spin 1/2), 5.54 eV for Mg on As (2−, spin 1/2), 4.80 eV for Mg on P (−) and 4.82 eV for Mg on As (−). Where a defect costs more at a greater charge, by these energies it never takes that charge with the Fermi level in the gap. Mg on Si (2−) has 3 P at 2.47 Å and 1 As at 2.53 Å, where Si had 3 P at 2.26 Å and 1 As at 2.35 Å.", "The As vacancy (2−), the As vacancy (4−) and interstitial As (2−) are left out, since each doesn't hold that charge here, and gives electrons to the conduction band or to distant atoms. Whether a defect holds a charge was tested only in PBEsol or r²SCAN, so a state that is left out might be held with the Fermi level between r²SCAN's band edge and HSE06's. The n-type limit lies beyond r²SCAN's own band edge, so such a state could pin the Fermi level sooner. A hole or an electron in a wide orbital that is made of a band's own states is taken to move with that band's edge from r²SCAN to HSE06. The formation energies above include that change, which is 0.07 eV for interstitial Mg (+, spin 1/2), 0.13 eV for the P vacancy (3−), 0.07 eV for the P vacancy (2−, spin 1/2), 0.13 eV for the As vacancy (3−), 0.29 eV for the Mg vacancy (−, spin 1/2), 0.13 eV for Mg on As (3−) and 0.07 eV for Mg on As (2−, spin 1/2)."]}, "run_times": {"this_property": ["Our DFT code, r²SCAN single point (8 atoms, 60 k-points): 11 s on 4 vCPUs (AMD EPYC).", "Our DFT code, HSE06 single point with band energies (8 atoms, 60 k-points, bands at 4 k-points): 62 s on 16 vCPUs (AMD EPYC).", "Our DFT code, r²SCAN single point with band energies (8 atoms, 5×5×5 k-mesh, bands at 4 k-points): 10 s on 4 vCPUs (AMD EPYC).", "Our DFT code, r²SCAN DFPT Γ-point phonons, permittivity and Born charges with their ground state (8 atoms, 96 k-points, further k-points of its own for the field's response): 38 s on 16 vCPUs (AMD EPYC).", "pydefect, finite-size charge corrections, 204 runs: 2 to 3 s each on 4 vCPUs (AMD EPYC), summing to 8.3 min.", "Its runs, timed or not, include those on the perfect crystal, and any on an element, but not those behind its hull of competing phases."]}}